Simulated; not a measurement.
{"formula": "CaAgP", "space_group": "P4/nmm", "property": "relaxed structure and formation energy", "method": {"name": "r²SCAN", "program": "dft", "known_error": "On compounds other than oxides and halides in our tests, it missed measured formation enthalpies by 0.06 eV per atom and volumes by 1.6% on average. Its competing phases and elements may have used any of our builds. Put on one zero, their energies agreed within 0.13 meV per atom in nine of ten, but about one magnetic run in fifty ended in another state."}, "notes": ["A learned potential took the relaxation's first steps, and DFT finished it. No distortion of lower symmetry was looked for, except any that an order of spins or orbitals brings, so the crystal may be unstable against one.", "The hull is built from a list of measured and predicted phases of these elements, in the same method. Most of those were relaxed by a learned potential and then loosely by DFT, which in a few left the potential's cell as it was.", "In our tests the cohesive energies of 22 transition metals missed by 0.4 eV per atom on average, and a compound carries its elements' errors in proportion.", "The formation energy is relative to fcc Ca, fcc Ag and black P (measured enthalpies usually start from red P or else from white P, which lies higher)."], "caution": "Some of these results are doubtful; see the notes after them.", "structure": {"origin_choice": 2, "cell": {"a": 4.159, "c": 7.108}, "sites": [["Ca", "2c", 0.25, 0.25, 0.3336], ["Ag", "2a", 0.75, 0.25, 0], ["P", "2c", 0.25, 0.25, 0.7468]], "relaxed_in": "r²SCAN", "before_relaxation": {"source": "a calculated one from the Alexandria database", "space_group": "P4/nmm", "origin_choice": 2, "cell": {"a": 4.181, "c": 7.125}, "sites": [["Ca", "2c", 0.25, 0.25, 0.334], ["Ag", "2a", 0.75, 0.25, 0], ["P", "2c", 0.25, 0.25, 0.7465]]}}, "values": {"formation_energy_eV_per_atom": -0.814, "energy_above_hull_meV_per_atom": 62, "cohesive_energy_eV_per_atom": 3.59, "band_gap_eV": 0.52, "gap_is_direct": false, "least_direct_gap_eV": 0.6, "density_g_per_cm3": 4.83, "volume_Å3_per_atom": 20.49, "magnetic_order": "none", "dimensions_of_bonding": 3, "is_polar": false, "nearest_neighbours_Å": {"Ag–P": 2.75, "Ca–P": 2.94}, "neighbours": {"Ca": "5 P (1 at 2.94 and 4 at 3.00 Å) and 4 Ag at 3.15 Å", "Ag": "4 P at 2.75 Å, 4 Ag at 2.94 Å and 4 Ca at 3.15 Å [AgP₄ tetrahedron, angles 98 to 115°]", "P": "4 Ag at 2.75 Å and 5 Ca (1 at 2.94 and 4 at 3.00 Å)"}, "shortest_distances_of_other_pairs_Å": {"Ca–Ca": 3.77}, "lowest_mixture_of_other_formulas": [{"formula": "CaP", "space_group": "P-62m", "share_of_atoms": 0.667, "formation_energy_eV_per_atom": -1.283, "structure_is_from": "the Materials Project"}, {"formula": "Ag", "share_of_atoms": 0.333}], "energy_above_that_mixture_meV_per_atom": 41}, "measured": ["Measured on CaAgP (P-62m): volume 19.93 Å³/atom (diffraction)."], "notes_on_the_results": {"notes": ["With a gap as narrow as this crystal's, r²SCAN can put the wrong valley lowest, as it does in Ge.", "Through its 5 P, Ca shares edges with 8 Ca and 4 Ag, and corners with 4 Ca (Ca–P–Ca 158°) and 12 Ag. Through its 4 P, Ag shares edges with 4 Ca and 4 Ag, and corners with 12 Ca and 4 Ag (Ag–P–Ag 98°).", "The crystal lies 62 meV per atom above another structure of this formula, a measured one (COD 7209300) in space group P-62m. That structure has a formation energy of −0.876 eV per atom and 19.9 Å³ per atom, and is listed with 9 atoms in its primitive cell. On its own mesh of k-points, that structure's gap is 0.2 eV in r²SCAN (a full calculation, which looks between those k-points, may find it up to 1 eV narrower, or closed).", "No moments survive from a start with parallel spins.", "The band gap is indirect, from Γ to M. The least direct gap lies at Γ.", "At its size, the gap in r²SCAN is typically 20 to 40% too narrow, by our tests, and can be under half the real one."]}, "run_times": {"relaxation_and_ground_state": ["The learned potential PET-MAD, first guess at the structure, which DFT may not use (6 atoms): 13 s on 4 vCPUs (AMD EPYC).", "r²SCAN single point, 3 runs (6 atoms): from 10 s (294 k-points) to 13 s (512 k-points) on 4 vCPUs (Intel Xeon), summing to 36 s.", "r²SCAN relaxation (6 atoms, 150 k-points, 5 steps): 13 s on 4 vCPUs (Intel Xeon).", "r²SCAN single point with band energies, 2 runs (6 atoms, 192 k-points): 11 s (bands at 21 k-points) and 12 s (bands at 124 k-points) on 4 vCPUs (Intel Xeon).", "Together these used 5.7 vCPU-minutes."]}}